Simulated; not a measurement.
{"formula": "CrZrF6", "space_group": "I4/mmm", "property": "effective masses", "method": {"name": "r²SCAN+U without spin–orbit coupling or phonons, as the bare bands' conductivity masses, averaged over each edge's carriers at 300 K", "program": "The DFT code and BoltzTraP2 26.3.1", "known_error": "We have no test on magnets, whose masses depend strongly on the functional and the U."}, "notes": ["A carrier's mass is the harmonic mean over directions.", "The distance to the next band is the least at one k-point, among the states within 0.1 eV of the edge.", "The moments are held in their order, which a real crystal may have lost at 300 K. Another order, even of nearly the same energy, can halve or double a heavy mass.", "Values are capped at 50 mₑ. A heavier mass is only rough, and the interpolation's noise can make it far too light.", "These masses can depend strongly on the U, and with the same U two codes differed by a quarter in one of our tests. Real carriers in such a crystal may hop as small polarons, which are left out.", "The remaining notes are on the crystal's structure and ground state.", "In our tests on five chlorides and bromides, the gap in r²SCAN with a U was up to 1.5 eV too narrow. We have tested no fluoride, whose gap may be several eV too narrow.", "r²SCAN+U can choose the wrong magnetic order, or give one to a crystal that really has none."], "caution": "Some of these results are doubtful; see the notes after them.", "values": {"electron_mass_mₑ": 1.8, "electron_masses_by_direction_mₑ": {"in the ab plane": 1.2, "along c": "over 50"}, "electron_density_of_states_mass_mₑ": 4.8, "effective_density_of_conduction_states_at_300_K_per_cm3": 2.6e+20, "distance_to_the_next_conduction_band_of_its_spin_eV": 0.43, "hole_mass_mₑ": 2.9, "hole_masses_by_direction_mₑ": {"in the ab plane": 15, "along c": 1.1}, "hole_density_of_states_mass_mₑ": 6.4, "effective_density_of_valence_states_at_300_K_per_cm3": 4.1e+20, "distance_to_the_next_valence_band_of_its_spin_eV": 1.14}, "structure": {"cell": {"a": 5.701, "c": 8.592}, "sites": [["Cr", "2a", 0, 0, 0], ["Zr", "2b", 0, 0, 0.5], ["F", "4e", 0, 0, 0.2689], ["F", "8h", 0.2484, 0.2484, 0]], "relaxed_in": "r²SCAN+U (U = 1 eV on Cr)", "starting_structure": "a calculated one from the Materials Project"}, "ground_state": {"method": "r²SCAN+U", "program": "dft", "energy_above_hull_meV_per_atom": 37, "magnetic_order": "antiferromagnetic"}, "notes_on_the_results": {"notes": ["Electrons: 1.21 mₑ in the ab plane and 4000 along c, with a harmonic mean of 1.81. Their density-of-states mass, with all bands and valleys, is 4.79 mₑ. At the edge's own wavevector, the next band of its spin lies 0.51 eV higher. Among the states within 0.1 eV of the edge, that vertical distance falls to about 0.43 eV.", "The gap of these bands, 1.77 eV, is well under HSE06's, 3.74, but HSE06 can overstate the gaps of such compounds, so either may be the nearer.", "The magnetic cell is twice as large as the crystal's primitive cell. That folds the bands, so the next band can be the same one, brought from another wavevector.", "The remaining notes are on the crystal's structure and ground state.", "The lowest calculated mixture of competing phases rests on the fitted energy of Cr, with which that metal's compounds are usually off by 0.1 eV for each of its atoms, and seldom by over 0.3. Alloys and other metal-rich compounds of Cr are left out in r²SCAN+U, and one of them might lower the mixture."]}, "run_times": {"this_property": ["r²SCAN+U single point with band energies, 5 runs (16 atoms, 216 k-points, spin-polarised): from 15 s (bands at 42 k-points) to 47 s (bands at 320 k-points) on 16 vCPUs (AMD EPYC), summing to 2.6 min.", "BoltzTraP2, band interpolation and Boltzmann transport (16 atoms, 4 bands, 513 irreducible k-points): 4 s on 4 vCPUs (AMD EPYC).", "Together these used 42 vCPU-minutes."]}}